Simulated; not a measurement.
{"formula": "MgTi2CoIr2Al2", "space_group": "P-4m2", "property": "plasma frequency and Fermi velocity", "method": {"name": "r²SCAN", "program": "The DFT code and BoltzTraP2 26.3.1", "known_error": "In our tests on 28 metals, its plasma frequencies missed the measured ones by 13% in the median and were mostly too high, most of all in the magnets Fe and FeSn, at 1.7 and 2.6 times the measured."}, "notes": ["BoltzTraP2 interpolated the bands from 231 irreducible k-points. The sums over the Fermi surface are at 300 K, without spin–orbit coupling. The plasma frequency is Drude's, unscreened. All electrons are taken to have one mean free path λ, which isn't calculated. Correlations that make electrons heavier are left out.", "These are the figures of the magnetic order that is given, and can change much with that order.", "The remaining notes are on the crystal's structure and ground state.", "r²SCAN puts the magnetic metals Cr, Fe and Co too low in energy beside many of their compounds, so one that has been made can seem unstable, most of all where that element is among its competing phases.", "r²SCAN can give a metal moments that are too large, or that the real one lacks, and can choose the wrong order."], "structure": {"cell": {"a": 4.31, "c": 6.158}, "sites": [["Mg", "1a", 0, 0, 0], ["Ti", "2g", 0, 0.5, 0.2609], ["Co", "1c", 0.5, 0.5, 0.5], ["Ir", "1b", 0.5, 0.5, 0], ["Ir", "1d", 0, 0, 0.5], ["Al", "2g", 0, 0.5, 0.7382]], "relaxed_in": "r²SCAN", "starting_structure": "a calculated one from the Open Quantum Materials Database"}, "values": {"plasma_frequency_eV": 2.37, "rms_fermi_velocity_1e5_m_per_s": 2.7, "resistivity_times_mean_free_path_1e-16_ohm_m2": 25.4, "lowest_plasma_frequency_eV": 2.23, "highest_plasma_frequency_eV": 2.43, "resistivity_times_mean_free_path_along_best_axis_1e-16_ohm_m2": 23.4, "resistivity_times_mean_free_path_along_worst_axis_1e-16_ohm_m2": 30.5}, "ground_state": {"method": "r²SCAN", "program": "dft", "energy_above_hull_meV_per_atom": 38, "magnetic_order": "antiferromagnetic"}, "notes_on_the_results": {"notes": ["The plasma frequency is 2.43 eV in the ab plane and 2.23 along c, with a root mean square of 2.37. On their own k-mesh, these sums have 0.42 states per eV and atom at the Fermi level.", "The resistivity times λ is 23.4 × 10⁻¹⁶ Ω m² in the ab plane and 30.5 along c, with a harmonic mean of 25.4."]}, "run_times": {"this_property": ["r²SCAN single point with band energies, 5 runs (16 atoms, 384 k-points, spin-polarised): from 33 s (bands at 45 k-points) to 93 s (bands at 320 k-points) on 16 vCPUs (AMD EPYC), summing to 5.2 min.", "BoltzTraP2, band interpolation and Boltzmann transport, 3 runs (16 atoms, 12 bands): from 4 s (45 irreducible k-points) to 5 s (231 irreducible k-points) on 4 vCPUs (AMD EPYC), summing to 13 s.", "Together these used 84 vCPU-minutes."]}}